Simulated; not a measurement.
{"formula": "Nb5Te4", "space_group": "I4/m", "property": "dilute substitutional solute", "of": {"solute": "Al"}, "method": {"name": "r²SCAN supercell, relaxed in a fixed cell and corrected for its strain", "program": "dft", "known_error": "In pure non-magnetic metals, plain r²SCAN missed 22 measured heats of solution by 0.13 eV on average and up to 0.5, 32 changes of volume by 0.6 Å³ and up to 3.8, with transition metals' the worst, and 18 bindings with a vacancy by 0.07 eV and up to 0.2, and all three heats at saturation were 0.3 to 0.7 eV too high; no compound was checked."}, "notes": ["One atom of Al took the place of one of Te or Nb in a supercell of 54 atoms that repeats every 10.4 Å, and the atoms were relaxed in the fixed cell. Each of three unlike sites was calculated.", "An element's sites are numbered in the order in which the structure lists them.", "The values leave out spin–orbit coupling.", "The remaining notes are on the crystal's structure and ground state.", "A real form can lie above another if it is made at high pressure or temperature. DFT can also misrank two forms, as r²SCAN puts rutile above anatase, and hcp Co above bcc."], "structure": {"cell": {"a": 10.377, "c": 3.709}, "sites": [["Nb", "2a", 0, 0, 0], ["Nb", "8h", 0.3131, 0.382, 0], ["Te", "8h", 0.0624, 0.2844, 0]], "relaxed_in": "r²SCAN", "starting_structure": "a measured one from the Crystallography Open Database"}, "values": {"replaces": "Te", "heat_of_solution_from_its_element_eV": -0.14, "chemical_potential_of_the_replaced_atom_for_that_heat_from_its_element_eV": -1.03, "heat_of_solution_at_saturation_eV": 0.97, "change_of_volume_Å3_per_solute_atom": -6.0}, "ground_state": {"method": "r²SCAN", "program": "dft", "energy_above_hull_meV_per_atom": 17, "magnetic_order": "none"}, "notes_on_the_results": {"notes": ["Its heat of solution on Te is −0.14 eV, counted from fcc Al (space group Fm-3m), so dissolving it gives off heat. That is for the growth of the host that favours the solute most, with a chemical potential, counted from the element at 0 K, of −1.03 eV for Te, in equilibrium with elemental Nb and solid Nb₉Te₈ (structure by analogy). The heat would be 0.82 eV on Nb1 and 1.02 eV on Nb2, in the growth that favours each. At saturation the heat on Te is 0.97 eV, with chemical potentials, counted from the elements at 0 K, of −1.11 eV for Al and −1.03 eV for Te, in equilibrium with elemental Nb, solid Nb₉Te₈ (structure by analogy) and solid Nb₆AlTe (structure by analogy). That heat depends on how stable solid Nb₉Te₈ and solid Nb₆AlTe really are, for which only a predicted structure was used. The higher the heat at saturation, the less dissolves.", "With the Al on Te, relaxing moves the nearest atoms: 6 Nb by 0.06 Å inwards on average. The Al ends 0.07 Å off the site, and as nearest neighbours has 6 Nb at 2.72 to 2.97 Å. By the cell's stress and the host's bulk modulus, each atom of Al would shrink the crystal by 6.0 Å³, or 27% of a mean atom's volume. This state has no moments, and no run started with one on the solute.", "On Nb1 the Al would change the volume by +4.9 Å³, and has 9 Nb at 2.75 to 3.08 Å and 4 Te at 3.25 Å. On Nb2 it would change the volume by +6.0 Å³, and has 4 Nb at 2.72 to 3.02 Å and 5 Te at 2.81 to 2.90 Å.", "No site between the atoms was calculated. Each cell was relaxed again after the Al had been pushed 0.3 Å off its place, so that no symmetry could hold it. That lowered the cell's energy by 0.15 eV for the lone Al on Nb1, and the results above are for that form. A lower form may still have been missed. Zero-point motion and the entropy of vibrations are left out.", "The remaining notes are on the crystal's structure and ground state.", "The crystal lies 17 meV per atom above another structure of this formula, one from the Materials Project in space group I4/m too, with much the same sites but 8% larger in volume."]}, "run_times": {"this_property": ["Choice of a supercell: 3 s on 16 vCPUs (AMD EPYC).", "r²SCAN single point (9 atoms, 768 k-points): 9 s on 16 vCPUs (AMD EPYC).", "r²SCAN single point, 12 runs: from 11 s (9 atoms, 768 k-points) to 5.5 min (54 atoms, 128 k-points) on 16 vCPUs (AMD EPYC), summing to 25 min.", "r²SCAN relaxation in a fixed cell, 10 runs (54 atoms, 3×3×3 k-mesh): from 18 s (6 steps) to 3.4 min (10 steps) on 16 vCPUs (AMD EPYC), summing to 18 min.", "Together these used 12 vCPU-hours.", "Its runs, timed or not, include those on the perfect crystal, but not any shared ones behind its elements' energies and its competing phases."]}}